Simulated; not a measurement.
{"formula": "VFeRu2", "space_group": "Fm-3m", "property": "optical response and colour of a metal", "method": {"name": "r²SCAN", "program": "dft", "known_error": "In our tests on 21 metals, its reflectance near 633 nm missed the measured one by 4 percentage points in the median, but by 19 to 28 in copper, TiN and AuAl₂, and in an earlier test by 38 in VN."}, "notes": ["The spectrum is that of independent particles, without local fields or spin–orbit coupling. The free electrons' damping isn't calculated, but taken as 0.1 eV. The transitions between bands are smeared by 0.1 eV, and their lifetimes, which would smooth peaks and dips, are left out.", "A reflectance is a flat surface's at normal incidence, and the colour is that of its mirror reflection in daylight. They and ε are means over polarisations. The film is free-standing and has that mean ε, and the sunlight is AM1.5G. The sphere is far smaller than the wavelength, and a value for a range is a mean over photon energy. The dip is the lowest clear local minimum from 390 to 750 nm, and its place is only rough.", "These are the figures of the magnetic order that is given, and can change much with that order. The plasma energy and colour can be far off if the moments are false.", "The lowest plasmon is taken as the first energy at which ε₁ rises through zero with an ε₂ under 2, or under 5 if that zero is sharp. The strongest peak of energy loss can lie far higher. Over 8 eV ε₁ often grazes zero, so the plasmon can be many eV wide, and another zero could have counted. Its energy hasn't been tested against measurement.", "The remaining notes are on the crystal's structure and ground state.", "r²SCAN can give a metal moments that are too large, or that the real one lacks, and can choose the wrong order."], "structure": {"cell": {"a": 5.964}, "sites": [["V", "4a", 0, 0, 0], ["Fe", "4b", 0.5, 0.5, 0.5], ["Ru", "8c", 0.25, 0.25, 0.25]], "relaxed_in": "r²SCAN", "starting_structure": "a calculated one from the Materials Project"}, "values": {"unscreened_plasma_energy_of_free_electrons_eV": 3.92, "lowest_plasmon_eV": 9.97, "interband_onset_eV": null, "reflectance_percent": {"450 nm": 64, "550 nm": 67, "633 nm": 62, "650 nm": 62}, "permittivity_at_633_nm": {"ε1": 13, "ε2": 43}, "dip_in_reflectance": {"wavelength_nm": 430, "reflectance_percent": 63}, "interband_ε2": {"0.5 eV": 28, "0.75 eV": 31, "1 eV": 39, "1.25 eV": 68, "1.5 eV": 44, "2 eV": 43, "3 eV": 34, "5 eV": 10}, "colour_CIELAB": {"L*": 85, "a*": -3, "b*": 1, "C*": 3}, "sunlight_absorbed_by_an_opaque_piece_percent": 36, "daylight_through_a_10_nm_film_percent": 8, "absorption_of_a_small_sphere_in_water_um2_per_um3": {"400 to 700 nm": 6.5, "700 to 1350 nm": 2.4}, "mean_interband_ε2_from_800_to_2500_nm": 43}, "ground_state": {"method": "r²SCAN", "program": "dft", "energy_above_hull_meV_per_atom": 0, "magnetic_order": "ferromagnetic"}, "notes_on_the_results": {"notes": ["The mean ε₁ first rises through zero at 0.54 eV, but with an ε₂ of 36 that is too damped to count as a plasmon. The lowest zero that is sharp, or has little loss, is the plasmon at 9.97 eV.", "Up to 8 eV, the mean ε₂ of the transitions between bands has local peaks of 67 at 1.3 eV and 53 at 2.2 eV. It is already over 1 at 0.3 eV, the lowest energy that is looked at, so no onset is given. A clear window, in which it stays under 1 just above the plasmon, is looked for only where the plasmon lies under 5 eV.", "The absorption of a small sphere of it in water has no strong, clear peak between 0.5 and 5 eV, but rises to 39 μm² per μm³ by 5 eV. The sphere's plasmon needs ε₁ near −3.5 and a small ε₂."]}, "run_times": {"this_property": ["r²SCAN single point with independent-particle optics (4 atoms, 16×16×16 k-mesh, 71 bands, k·p interpolation between the k-points, spin-polarised): 55 s on 4 vCPUs (AMD EPYC)."]}}